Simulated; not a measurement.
{"formula": "LaP5", "space_group": "P2_1/m", "property": "infrared spectrum", "method": {"name": "r²SCAN, from the harmonic vibrations at Γ and the Born charges", "program": "dft", "known_error": "In our tests of r²SCAN on 200 measured infrared and Raman lines of 41 crystals, half of the frequencies were within 1.6% and nine in ten within 7%, soft ones worst, but no intensity was compared with a measurement."}, "notes": ["By symmetry, the optical modes are 20Ag + 16Bg, seen in Raman spectra alone; and 15Au + 18Bu, seen in infrared spectra alone.", "Only a few kinds of bond are examined in naming a mode's motion, so it may also stretch others.", "The lines are at their harmonic, transverse frequencies. Stability away from Γ wasn't calculated. Intensities are areas, averaged over directions and for a mole of the formula as it's written. A relative one has the largest as 100, and is null where symmetry forbids the line. Brackets give the direction of the field that is absorbed. Only the main shares of the kinetic energy are given."], "caution": "Some of these results are doubtful; see the notes after them.", "values": {"infrared_active_lines": 33, "strongest_line_cm-1": 462, "its_intensity_km_per_mol": 203, "total_intensity_km_per_mol": 1158, "highest_polar_longitudinal_frequency_cm-1": 496, "lines": [{"frequency_cm-1": 34, "symmetry": "Ag", "relative_intensity": null, "raman_active": true, "kinetic_energy": "La 56%, P 44%"}, {"frequency_cm-1": 57, "symmetry": "Bg", "relative_intensity": null, "raman_active": true, "kinetic_energy": "P 78%, La 22%"}, {"frequency_cm-1": 67, "symmetry": "Ag", "relative_intensity": null, "raman_active": true, "kinetic_energy": "La 91%"}, {"frequency_cm-1": 70, "symmetry": "Au (∥ b)", "relative_intensity": 2, "raman_active": false, "kinetic_energy": "La 75%, P 25%"}, {"frequency_cm-1": 80, "symmetry": "Bu (⊥ b)", "relative_intensity": 0, "raman_active": false, "kinetic_energy": "La 84%, P 16%"}, {"frequency_cm-1": 86, "symmetry": "Ag", "relative_intensity": null, "raman_active": true, "kinetic_energy": "La 84%, P 16%"}, {"frequency_cm-1": 86, "symmetry": "Au (∥ b)", "relative_intensity": 6, "raman_active": false, "kinetic_energy": "P 93%"}, {"frequency_cm-1": 86, "symmetry": "Ag", "relative_intensity": null, "raman_active": true, "kinetic_energy": "La 80%, P 20%"}, {"frequency_cm-1": 91, "symmetry": "Bg", "relative_intensity": null, "raman_active": true, "kinetic_energy": "P 94%"}, {"frequency_cm-1": 99, "symmetry": "Bg", "relative_intensity": null, "raman_active": true, "kinetic_energy": "P 55%, La 45%"}, {"frequency_cm-1": 106, "symmetry": "Ag", "relative_intensity": null, "raman_active": true, "kinetic_energy": "P 66%, La 34%"}, {"frequency_cm-1": 110, "symmetry": "Bu (⊥ b)", "relative_intensity": 0, "raman_active": false, "kinetic_energy": "La 90%"}, {"frequency_cm-1": 112, "symmetry": "Au (∥ b)", "relative_intensity": 0, "raman_active": false, "kinetic_energy": "P 91%"}, {"frequency_cm-1": 114, "symmetry": "Bu (⊥ b)", "relative_intensity": 83, "raman_active": false, "kinetic_energy": "P 60%, La 40%"}, {"frequency_cm-1": 116, "symmetry": "Bg", "relative_intensity": null, "raman_active": true, "kinetic_energy": "La 75%, P 25%"}, {"frequency_cm-1": 120, "symmetry": "Ag", "relative_intensity": null, "raman_active": true, "kinetic_energy": "P 98%"}, {"frequency_cm-1": 125, "symmetry": "Bu (⊥ b)", "relative_intensity": 5, "raman_active": false, "kinetic_energy": "P 72%, La 28%"}, {"frequency_cm-1": 138, "symmetry": "Ag", "relative_intensity": null, "raman_active": true, "kinetic_energy": "P 97%"}, {"frequency_cm-1": 138, "symmetry": "Bu (⊥ b)", "relative_intensity": 23, "raman_active": false, "kinetic_energy": "P 84%, La 16%"}, {"frequency_cm-1": 143, "symmetry": "Au (∥ b)", "relative_intensity": 2, "raman_active": false, "kinetic_energy": "P 82%, La 18%"}, {"frequency_cm-1": 154, "symmetry": "Bg", "relative_intensity": null, "raman_active": true, "kinetic_energy": "P 67%, La 33%"}, {"frequency_cm-1": 159, "symmetry": "Ag", "relative_intensity": null, "raman_active": true, "kinetic_energy": "P 92%"}, {"frequency_cm-1": 175, "symmetry": "Bu (⊥ b)", "relative_intensity": 31, "raman_active": false, "kinetic_energy": "P 79%, La 21%"}, {"frequency_cm-1": 182, "symmetry": "Bg", "relative_intensity": null, "raman_active": true, "kinetic_energy": "P 93%"}, {"frequency_cm-1": 183, "symmetry": "Au (∥ b)", "relative_intensity": 13, "raman_active": false, "kinetic_energy": "P 87%"}, {"frequency_cm-1": 190, "symmetry": "Ag", "relative_intensity": null, "raman_active": true, "kinetic_energy": "P 90%"}, {"frequency_cm-1": 199, "symmetry": "Bg", "relative_intensity": null, "raman_active": true, "kinetic_energy": "P 93%"}, {"frequency_cm-1": 202, "symmetry": "Bu (⊥ b)", "relative_intensity": 5, "raman_active": false, "kinetic_energy": "P 96%"}, {"frequency_cm-1": 207, "symmetry": "Au (∥ b)", "relative_intensity": 45, "raman_active": false, "kinetic_energy": "P 89%"}, {"frequency_cm-1": 211, "symmetry": "Au (∥ b)", "relative_intensity": 73, "raman_active": false, "kinetic_energy": "P 91%"}, {"frequency_cm-1": 214, "symmetry": "Bu (⊥ b)", "relative_intensity": 5, "raman_active": false, "kinetic_energy": "P 90%"}, {"frequency_cm-1": 214, "symmetry": "Bg", "relative_intensity": null, "raman_active": true, "kinetic_energy": "P 98%"}, {"frequency_cm-1": 219, "symmetry": "Ag", "relative_intensity": null, "raman_active": true, "kinetic_energy": "P 88%"}, {"frequency_cm-1": 228, "symmetry": "Bg", "relative_intensity": null, "raman_active": true, "kinetic_energy": "P 97%"}, {"frequency_cm-1": 239, "symmetry": "Au (∥ b)", "relative_intensity": 0, "raman_active": false, "kinetic_energy": "P 91%"}, {"frequency_cm-1": 243, "symmetry": "Bu (⊥ b)", "relative_intensity": 3, "raman_active": false, "kinetic_energy": "P 99%"}, {"frequency_cm-1": 247, "symmetry": "Ag", "relative_intensity": null, "raman_active": true, "kinetic_energy": "P 96%"}, {"frequency_cm-1": 248, "symmetry": "Bu (⊥ b)", "relative_intensity": 6, "raman_active": false, "kinetic_energy": "P 99%"}, {"frequency_cm-1": 251, "symmetry": "Ag", "relative_intensity": null, "raman_active": true, "kinetic_energy": "P 92%"}, {"frequency_cm-1": 273, "symmetry": "Bu (⊥ b)", "relative_intensity": 46, "raman_active": false, "kinetic_energy": "P 95%"}, {"frequency_cm-1": 278, "symmetry": "Ag", "relative_intensity": null, "raman_active": true, "kinetic_energy": "P 92%"}, {"frequency_cm-1": 280, "symmetry": "Au (∥ b)", "relative_intensity": 0, "raman_active": false, "kinetic_energy": "P 98%"}, {"frequency_cm-1": 285, "symmetry": "Bg", "relative_intensity": null, "raman_active": true, "kinetic_energy": "P 99%"}, {"frequency_cm-1": 304, "symmetry": "Ag", "relative_intensity": null, "raman_active": true, "kinetic_energy": "P 99%"}, {"frequency_cm-1": 313, "symmetry": "Bu (⊥ b)", "relative_intensity": 1, "raman_active": false, "kinetic_energy": "P 94%"}, {"frequency_cm-1": 378, "symmetry": "Au (∥ b)", "relative_intensity": 0, "raman_active": false, "kinetic_energy": "P 100%", "motion": "stretches P–P"}, {"frequency_cm-1": 383, "symmetry": "Bg", "relative_intensity": null, "raman_active": true, "kinetic_energy": "P 99%", "motion": "stretches P–P"}, {"frequency_cm-1": 405, "symmetry": "Bg", "relative_intensity": null, "raman_active": true, "kinetic_energy": "P 100%", "motion": "stretches P–P"}, {"frequency_cm-1": 405, "symmetry": "Au (∥ b)", "relative_intensity": 49, "raman_active": false, "kinetic_energy": "P 100%", "motion": "stretches P–P"}, {"frequency_cm-1": 408, "symmetry": "Bu (⊥ b)", "relative_intensity": 0, "raman_active": false, "kinetic_energy": "P 100%", "motion": "stretches P–P"}, {"frequency_cm-1": 412, "symmetry": "Ag", "relative_intensity": null, "raman_active": true, "kinetic_energy": "P 100%", "motion": "stretches P–P"}, {"frequency_cm-1": 419, "symmetry": "Bu (⊥ b)", "relative_intensity": 3, "raman_active": false, "kinetic_energy": "P 100%", "motion": "stretches P–P"}, {"frequency_cm-1": 423, "symmetry": "Ag", "relative_intensity": null, "raman_active": true, "kinetic_energy": "P 100%", "motion": "stretches P–P"}, {"frequency_cm-1": 430, "symmetry": "Bg", "relative_intensity": null, "raman_active": true, "kinetic_energy": "P 100%", "motion": "stretches P–P"}, {"frequency_cm-1": 436, "symmetry": "Au (∥ b)", "relative_intensity": 0, "raman_active": false, "kinetic_energy": "P 100%", "motion": "stretches P–P"}, {"frequency_cm-1": 440, "symmetry": "Ag", "relative_intensity": null, "raman_active": true, "kinetic_energy": "P 100%", "motion": "stretches P–P"}, {"frequency_cm-1": 444, "symmetry": "Bu (⊥ b)", "relative_intensity": 0, "raman_active": false, "kinetic_energy": "P 100%", "motion": "stretches P–P"}, {"frequency_cm-1": 449, "symmetry": "Au (∥ b)", "relative_intensity": 7, "raman_active": false, "kinetic_energy": "P 100%", "motion": "stretches P–P"}, {"frequency_cm-1": 451, "symmetry": "Bg", "relative_intensity": null, "raman_active": true, "kinetic_energy": "P 100%", "motion": "stretches P–P"}, {"frequency_cm-1": 457, "symmetry": "Bu (⊥ b)", "relative_intensity": 50, "raman_active": false, "kinetic_energy": "P 100%", "motion": "stretches P–P"}, {"frequency_cm-1": 457, "symmetry": "Au (∥ b)", "relative_intensity": 5, "raman_active": false, "kinetic_energy": "P 100%", "motion": "stretches P–P"}, {"frequency_cm-1": 457, "symmetry": "Bg", "relative_intensity": null, "raman_active": true, "kinetic_energy": "P 100%", "motion": "stretches P–P"}, {"frequency_cm-1": 458, "symmetry": "Ag", "relative_intensity": null, "raman_active": true, "kinetic_energy": "P 100%", "motion": "stretches P–P"}, {"frequency_cm-1": 462, "symmetry": "Bu (⊥ b)", "relative_intensity": 100, "raman_active": false, "kinetic_energy": "P 100%", "motion": "stretches P–P"}, {"frequency_cm-1": 467, "symmetry": "Au (∥ b)", "relative_intensity": 3, "raman_active": false, "kinetic_energy": "P 100%", "motion": "stretches P–P"}, {"frequency_cm-1": 468, "symmetry": "Bg", "relative_intensity": null, "raman_active": true, "kinetic_energy": "P 100%", "motion": "stretches P–P"}, {"frequency_cm-1": 469, "symmetry": "Ag", "relative_intensity": null, "raman_active": true, "kinetic_energy": "P 100%", "motion": "stretches P–P"}, {"frequency_cm-1": 495, "symmetry": "Bu (⊥ b)", "relative_intensity": 2, "raman_active": false, "kinetic_energy": "P 100%", "motion": "stretches P–P"}, {"frequency_cm-1": 498, "symmetry": "Ag", "relative_intensity": null, "raman_active": true, "kinetic_energy": "P 100%", "motion": "stretches P–P"}]}, "structure": {"cell": {"a": 5.575, "b": 9.707, "c": 10.023, "beta": 104.26}, "sites": [["La", "2e", 0.1183, 0.25, 0.473], ["La", "2e", 0.1465, 0.25, 0.9951], ["P", "2e", 0.5623, 0.25, 0.344], ["P", "2e", 0.588, 0.25, 0.8557], ["P", "4f", 0.0848, 0.5337, 0.842], ["P", "4f", 0.1293, 0.5409, 0.361], ["P", "4f", 0.444, 0.5846, 0.8089], ["P", "4f", 0.4719, 0.5933, 0.3095]], "relaxed_in": "r²SCAN", "starting_structure": "a calculated one from the Materials Project"}, "ground_state": {"method": "r²SCAN", "program": "dft", "energy_above_hull_meV_per_atom": 0, "magnetic_order": "none"}, "notes_on_the_results": {"notes": ["The second strongest line, at 114 cm⁻¹, is 83% as strong as the strongest, so a small error could make them change places.", "The Born charges, as means over directions and each element's atoms, are 3.57 for La and −0.71 for P. A line's dipole needn't follow from the mean Born charges, since their principal values run from 2.85 to 4.21 for La and from −2.08 to 1.51 for P.", "The remaining notes are on the crystal's structure and ground state.", "In r²SCAN, a gap as narrow as this crystal's is often half the real one, or less."]}, "run_times": {"this_property": ["r²SCAN DFPT Γ-point phonons, permittivity and Born charges with their ground state (24 atoms, 72 k-points, further k-points of its own for the field's response): 5.7 min on 16 vCPUs (AMD EPYC)."]}}